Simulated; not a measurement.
{"formula": "TiCuGe", "space_group": "Pnma", "property": "surface energy and work function", "of": {"face": "(0 0 1)", "terminations": ["Cu, with Cu at 0.97 Å beneath it as cut", "Ge, with Ti at 0.49 Å beneath it as cut"]}, "method": {"name": "r²SCAN on a slab", "program": "dft", "known_error": "In our r²SCAN tests, work functions were 0.2 eV too low on average and up to 0.7 (37 faces of 16 crystals), and five elements' mean surface energies within 21% of measurement; compounds' are untested."}, "notes": ["The surface stress is rough: in our test on one face of a metal, it went from 0.8 to 1.9 N/m with the mesh and the thickness.", "The cut breaks 25.2 Ti–Cu (2.83 to 2.94 Å), 16.8 Cu–Ge (2.38 to 2.47 Å), 8.4 Ti–Ge (2.66 Å) and 8.4 Ti–Ti (3.29 Å) bonds per nm², for the two new faces together.", "The slab's two sides differ, so its energy and stress are their means, and any pair of numbers is in the order of the terminations.", "The slab is bare and stoichiometric. A learned potential (PET-OMat) chose its cut and starting positions, from which r²SCAN relaxed it, with its middle held. A reconstruction may have been missed, and no other thickness was tried.", "The remaining notes are on the crystal's structure and ground state.", "A real form can lie above another if it is made at high pressure or temperature. DFT can also misrank two forms, as r²SCAN puts rutile above anatase, and hcp Co above bcc."], "structure": {"cell": {"a": 6.263, "b": 3.799, "c": 7.246}, "sites": [["Ti", "4c", 0.0212, 0.25, 0.1847], ["Cu", "4c", 0.1526, 0.25, 0.5672], ["Ge", "4c", 0.2632, 0.25, 0.8832]], "relaxed_in": "r²SCAN", "starting_structure": "a calculated one from the Materials Project", "slab": {"atoms": 24, "thickness_A": 14.5, "surface_cell": {"a": 3.8, "b": 6.26, "gamma": 90.0}}}, "values": {"mean_surface_energy_J_per_m2": 1.78, "work_function_eV": [4.08, 4.07], "mean_tensile_surface_stress_averaged_over_directions_N_per_m": 1.6, "outer_atoms_move_out_from_slab_middle_A": [{"Cu": -0.33}, {"Ge": -0.09}]}, "ground_state": {"method": "r²SCAN", "program": "dft", "energy_above_hull_meV_per_atom": 22, "magnetic_order": "none"}, "notes_on_the_results": {"notes": ["Another cut of this face gives 1.83 J/m², as the mean of its two sides.", "Another cut of this face gives 1.85 J/m².", "The remaining notes are on the crystal's structure and ground state.", "The crystal lies 22 meV per atom above another structure of this formula, one built by analogy with a form of HfCuGe, in space group I4/mmm."]}, "run_times": {"this_property": ["The learned potential PET-OMat, first guess at the structure, which DFT may not use (12 atoms): 10 s on 4 vCPUs (Intel Xeon).", "The learned potential PET-OMat, screening and relaxations of candidate slabs, 3 runs (at most 112 atoms): from 61 s (1 face) to 4.1 min (13 faces) on 16 vCPUs, summing to 6.2 min.", "r²SCAN relaxation in a fixed cell, 5 runs (cell with vacuum): from 34 s (24 atoms, 50 k-points, 5 steps) to 3.0 min (48 atoms, 30 k-points, 5 steps) on 16 vCPUs, summing to 6.5 min.", "r²SCAN single point, 7 runs: from 18 s (12 atoms, 1,320 k-points) to 2.0 min (48 atoms, 75 k-points, cell with vacuum) on 16 vCPUs, summing to 7.5 min.", "r²SCAN single point, 2 runs (12 atoms): 60 s (1,215 k-points) and 1.9 min (1,296 k-points) on 4 vCPUs (Intel Xeon 6975P-C).", "Together these used 5.6 vCPU-hours.", "These runs were for 5 cuts of its faces together."]}}